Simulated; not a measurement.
{"formula": "LiBiF6", "space_group": "R-3", "property": "surface energy and band edges", "of": {"face": "(0 0 0 1)", "termination": "half a plane of Li, with 3 F at 1.17 Å beneath it as cut"}, "method": {"name": "r²SCAN on a slab, with HSE06 for the band edges that are marked so", "program": "dft", "known_error": "In our tests on ten faces, ionisation energies were on average 0.4 eV off in HSE06 and 0.8 in r²SCAN, and up to 1.1 and 1.7 too low (MgO), and seven faces' affinities 0.3 and 0.4 eV off on average, and up to 0.9 and 1.2; the surface energy is untested."}, "notes": ["The band edges are the crystal's own, and leave out the face's states in the gap.", "The cut leaves half of one plane on each side, and a face that ends in a whole plane can have very different values.", "The cut breaks 13.3 Li–F (2.01 Å) bonds per nm², for the two new faces together.", "The slab is bare and stoichiometric. A learned potential (PET-OMat) chose its cut and starting positions, from which r²SCAN relaxed it, with its middle held. A reconstruction may have been missed.", "The remaining notes are on the crystal's structure and ground state.", "The gap of a halide in r²SCAN is typically 25 to 35% too narrow, by our tests."], "structure": {"cell": {"a": 5.113, "c": 14.006}, "sites": [["Li", "3a", 0, 0, 0], ["Bi", "3b", 0, 0, 0.5], ["F", "18f", 0.0001, 0.3627, 0.7505]], "relaxed_in": "r²SCAN", "starting_structure": "a calculated one from the Materials Project", "slab": {"atoms": 80, "thickness_A": 23.3, "surface_cell": {"a": 5.11, "b": 8.86, "gamma": 90.0}}}, "values": {"surface_energy_J_per_m2": 0.32, "ionisation_energy_eV": 9.84, "electron_affinity_eV": 6.11, "ionisation_energy_hse06_eV": 11.02, "electron_affinity_hse06_eV": 5.85, "gap_at_face_eV": 3.39, "filled_surface_states_above_valence_top_eV": 0.34, "tensile_surface_stress_averaged_over_directions_N_per_m": -0.2, "outer_atoms_move_out_from_slab_middle_A": {"Li": -0.67}}, "ground_state": {"method": "r²SCAN", "program": "dft", "energy_above_hull_meV_per_atom": 0, "magnetic_order": "none"}, "notes_on_the_results": {"notes": ["The values leave out spin–orbit coupling, which takes the crystal's gap from 3.73 to 3.77 eV, and can move both band edges."]}, "run_times": {"this_property": ["The learned potential PET-OMat, first guess at the structure, which DFT may not use (8 atoms): 7 s on 4 vCPUs (AMD EPYC).", "The learned potential PET-OMat, screening and relaxations of candidate slabs, 3 runs (at most 128 atoms): from 67 s (1 face) to 7.9 min (14 faces) on 16 vCPUs (AMD EPYC), summing to 10 min.", "r²SCAN relaxation in a fixed cell, 6 runs (cell with vacuum): from 13 s (24 atoms, 12 k-points, 6 steps) to 35 s (80 atoms, 8 k-points, 4 steps) on 16 vCPUs (AMD EPYC), summing to 2.3 min.", "r²SCAN single point, 6 runs: from 8 s (8 atoms, 112 k-points) to 26 s (24 atoms, 16 k-points, cell with vacuum) on 4 vCPUs (AMD EPYC), summing to 96 s.", "r²SCAN single point, 6 runs (cell with vacuum): from 10 s (32 atoms, 12 k-points) to 30 s (80 atoms, 12 k-points) on 16 vCPUs (AMD EPYC), summing to 99 s.", "r²SCAN single point with band energies, 3 runs (cell with vacuum): from 29 s (40 atoms, 16 k-points, bands at 38 k-points) to 72 s (80 atoms, 12 k-points, bands at 29 k-points) on 16 vCPUs (AMD EPYC), summing to 2.2 min.", "r²SCAN single point with band energies (8 atoms, 4×4×4 k-mesh, bands at 1 k-point): 5 s on 4 vCPUs (AMD EPYC).", "HSE06 single point with band energies (8 atoms, 4×4×4 k-mesh, bands at 1 k-point): 8 s on 16 vCPUs (AMD EPYC).", "HSE06 single point, 3 runs (cell with vacuum): from 28 s (24 atoms, 9 k-points) to 48 s (48 atoms, 6 k-points) on 16 vCPUs (AMD EPYC), summing to 1.9 min.", "Together these used 5.1 vCPU-hours.", "These runs were for 3 cuts of its faces together."]}}